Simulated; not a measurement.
{"formula": "In2.167Sc3.833WO12", "space_group": "R-3", "property": "random alloy", "of": {"alloy": "(In1-xScx)6WO12", "x": 0.639}, "method": {"name": "r²SCAN on a special quasirandom cell of 114 atoms, at 0 K and without the entropy of mixing; the gap is HSE06's without spin–orbit coupling, self-consistent on one k-point, plus what a dense mesh adds in the end members, and with degenerate band edges averaged", "program": "The DFT code, and icet 4.0 for the arrangement"}, "notes": ["The gap with spin–orbit coupling is HSE06's, less the 0.07 eV that the coupling takes from the end members' gaps in r²SCAN, in proportion.", "The distances are means over each shared site's 6 nearest atoms.", "Coordinates of k are in the reciprocal axes of the conventional cell."], "caution": "Some of these results are doubtful; see the notes after them.", "values": {"band_gap_eV": 4.56, "band_gap_with_spin_orbit_eV": 4.49, "gap_type": null, "bowing_at_this_x_eV": null, "end_members_gaps_in_this_structure_eV": {"In6WO12": 3.7, "Sc6WO12": 4.68}, "mixing_energy_meV_per_atom": 14.6, "interaction_parameter_eV_per_shared_site": 0.2, "formation_energy_eV_per_atom": -2.961, "density_g_per_cm3": 5.95, "volume_Å3_per_atom": 11.7, "volume_above_vegards_law_percent": 0.2, "mean_nearest_neighbour_distances_Å": {"In–O": 2.19, "Sc–O": 2.14}}, "structure": {"cell": {"a": 9.346, "c": 8.819}, "sites": [[{"In": 0.361, "Sc": 0.639}, "18f", 0.0334, 0.2496, 0.6416], ["W", "3a", 0, 0, 0], ["O", "18f", 0.0225, 0.1821, 0.8804], ["O", "18f", 0.0221, 0.2175, 0.3946]], "relaxed_in": "r²SCAN", "starting_structure": "one between the relaxed In6WO12 and Sc6WO12, both begun in the structure of In6WO12, which is a measured one from the Crystallography Open Database"}, "ground_state": {"method": "r²SCAN", "program": "dft", "energy_above_hull_meV_per_atom": 22}, "notes_on_the_results": {"notes": ["The gap lies 0.2 eV above the line between the end members', and may be too wide by about as much, since so small a cell lacks the larger clusters that would narrow it.", "The valence top has only 40% of its weight at Γ, unlike an end member's, so the gap counts as neither direct nor indirect. It may be narrower in a larger cell.", "The bowing has no value, since a band edge is unlike the end members'. Taken as they stand, the gaps would give 0.32 eV.", "That figure is of the gap from Γ to near k = (0.33, 0.5, 0.05), which is 4.49 eV in In6WO12 and 4.71 in Sc6WO12.", "Among measured and predicted phases the hull is of Sc6WO12 (R-3), In2O3 (Ia-3) and Sc2WO6 (P321), and lies 7 meV per atom below the end members in this structure, from which the mixing energy is taken.", "The structure is the supercell's average, in In6WO12's symmetry, and the atoms lie up to 0.17 Å from its sites. A learned potential took the relaxation's first steps, and DFT finished it.", "The formation energy is relative to hcp Sc (ferromagnetic in r²SCAN, unlike the real metal; the moments lower that metal by about 40 meV per Sc atom), tetragonal In, bcc W and O₂ molecules."], "on_the_method": {"known_error": "In our tests on 35 oxides of early transition metals to which it gave over 4 eV, HSE06's gap was always wider than the measured one, mostly an edge of absorption, by 1.0 eV on average."}}, "run_times": {"this_property": ["r²SCAN single point, 3 runs (19 atoms): from 4 s (28 k-points) to 19 s (54 k-points, spin-polarised) on 4 vCPUs, summing to 39 s.", "r²SCAN relaxation (19 atoms, 54 k-points, 4 steps): 9 s on 4 vCPUs (AMD EPYC 9R45).", "r²SCAN single point with band energies, 2 runs (19 atoms, 54 k-points): 7 s (bands at 6 k-points) and 15 s (bands at 62 k-points) on 4 vCPUs.", "r²SCAN+SOC single point with band energies (19 atoms, 28 k-points, bands at 10 k-points): 7 s on 16 vCPUs (AMD EPYC).", "The learned potential PET-MAD, first guess at the structure, which DFT may not use (19 atoms): 12 s on 4 vCPUs (AMD EPYC).", "r²SCAN single point, 5 runs (19 atoms): from 17 s (48 k-points) to 27 s (54 k-points, spin-polarised) on 4 vCPUs (Intel Xeon), summing to 1.7 min.", "r²SCAN relaxation, 3 runs: from 6 s (19 atoms, 54 k-points, 2 steps) to 53 s (114 atoms, 2×2×2 k-mesh, 5 steps) on 16 vCPUs, summing to 67 s.", "r²SCAN relaxation (19 atoms, 3×3×3 k-mesh, 7 steps): 17 s on 4 vCPUs (Intel Xeon).", "r²SCAN single point with band energies, 3 runs: from 9 s (19 atoms, 54 k-points, bands at 70 k-points) to 74 s (114 atoms, 1 k-point, bands at 6 k-points) on 16 vCPUs (Intel Xeon), summing to 97 s.", "r²SCAN single point with band energies, 4 runs (19 atoms): from 8 s (6 k-points, bands at 4 k-points) to 14 s (54 k-points, bands at 15 k-points) on 4 vCPUs (Intel Xeon), summing to 44 s.", "The learned potential PET-MAD, relaxations of the shaken end members, with the choice of their supercell (114 atoms): 59 s on 4 vCPUs (AMD EPYC).", "HSE06 single point with band energies, 4 runs (19 atoms, bands at 4 k-points): from 17 s (3×3×3 k-mesh) to 60 s (54 k-points) on 16 vCPUs (Intel Xeon), summing to 2.9 min.", "icet and the learned potential PET-MAD, search for a special quasirandom structure, and its relaxation to start DFT from (114 atoms): 1.8 min on 4 vCPUs (AMD EPYC).", "r²SCAN+SOC single point with band energies, 2 runs (19 atoms, 6 k-points, bands at 4 k-points): 23 s each on 4 vCPUs (Intel Xeon).", "HSE06 single point with unfolded bands (114 atoms, 1 k-point, bands at 4 k-points): 47 min on 16 vCPUs (Intel Xeon).", "Together these used 14 vCPU-hours.", "Of these, the runs added for a random alloy's supercell (methods run: r²SCAN, a learned potential, HSE06, r²SCAN+SOC) used 14 vCPU-hours.", "A calculation may also rest on runs that weren't added for it.", "Its runs, timed or not, include those on its pure end members."]}}